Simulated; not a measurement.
{"formula": "In2GaF6", "space_group": "C2/m", "property": "plasma frequency and Fermi velocity", "method": {"name": "r²SCAN", "program": "The DFT code and BoltzTraP2 26.3.1", "known_error": "In our tests on 28 metals, its plasma frequencies missed the measured ones by 13% in the median and were mostly too high, most of all in the magnets Fe and FeSn, at 1.7 and 2.6 times the measured."}, "notes": ["BoltzTraP2 interpolated the bands from 1208 irreducible k-points. The sums over the Fermi surface are at 300 K, without spin–orbit coupling. The plasma frequency is Drude's, unscreened. All electrons are taken to have one mean free path λ, which isn't calculated. Correlations that make electrons heavier are left out."], "caution": "Some of these results are doubtful; see the notes after them.", "values": {"plasma_frequency_eV": 3.02, "rms_fermi_velocity_1e5_m_per_s": 9.53, "resistivity_times_mean_free_path_1e-16_ohm_m2": 51.3, "lowest_plasma_frequency_eV": 0.42, "highest_plasma_frequency_eV": 5.18, "resistivity_times_mean_free_path_along_best_axis_1e-16_ohm_m2": 17.4, "resistivity_times_mean_free_path_along_worst_axis_1e-16_ohm_m2": null}, "structure": {"cell": {"a": 7.993, "b": 7.239, "c": 4.847, "beta": 112.47}, "sites": [["In", "4i", 0.3728, 0, 0.6585], ["Ga", "2a", 0, 0, 0], ["F", "4i", 0.1417, 0, 0.7678], ["F", "8j", 0.159, 0.1755, 0.2564]], "relaxed_in": "r²SCAN", "starting_structure": "a calculated one from the Alexandria database"}, "ground_state": {"method": "r²SCAN", "program": "dft", "energy_above_hull_meV_per_atom": 16, "magnetic_order": "none"}, "notes_on_the_results": {"notes": ["The plasma frequency is 5.18 eV along c, 0.50 along b and 0.42 normal to the bc plane, with a root mean square of 3.02. On their own k-mesh, these sums have 0.055 states per eV and atom at the Fermi level.", "The resistivity times λ is 17.4 × 10⁻¹⁶ Ω m² along c, 1900 along b and 2600 normal to the bc plane, with a harmonic mean of 51.3. A product of over 999 isn't given as a value, since it is only rough, and the k-mesh's noise can make it far too low.", "Its free electrons move almost only along one direction. Such a metal often opens a gap by a Peierls distortion, which needs a larger cell or less symmetry than the relaxation allows.", "The remaining notes are on the crystal's structure and ground state.", "The crystal's relaxation moved far from the starting structure.", "In our runs, under 1% of the halogen-rich crystals that began from a measured structure were metals without moments. So the real crystal may distort, split its valences or take moments, and have a gap, though HSE06 seldom opened one in such a metal's own structure."]}, "run_times": {"this_property": ["r²SCAN single point with band energies, 5 runs (9 atoms, 384 k-points): from 8 s (bands at 172 k-points) to 16 s (bands at 1,208 k-points) on 16 vCPUs (AMD EPYC), summing to 57 s.", "BoltzTraP2, band interpolation and Boltzmann transport, 3 runs (9 atoms, 1 band): from 2 s (172 irreducible k-points) to 6 s (1,208 irreducible k-points) on 4 vCPUs (AMD EPYC), summing to 11 s.", "Together these used 16 vCPU-minutes."]}}